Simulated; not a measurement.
{"formula": "Cu3Ag4", "space_group": "I4mm", "property": "orbital make-up of the electronic states", "method": {"name": "r²SCAN, with Löwdin's projections of the states", "program": "our DFT code", "known_error": "In our tests on 61 crystals, our DFT code and VASP agreed within 0.05 eV on a centre and 1 point on a share nine times in ten, but another choice of orbitals often changes a share by 10 to 60% of itself, and typically moves a centre by 0.1 eV, or by 0.3 for an early metal's d and 0.7 for a metal's p."}, "notes": ["Our DFT code projects the states on free atoms' orbitals, made orthogonal by Löwdin's method, and our own script averages over energy, so counts and shares are approximate.", "A shell's centre is the mean energy of the middle 80% of its filled states, over all its element's atoms, and its marks are the means around their 10% and 90% points. Its count includes its share of the bonds, so a formally empty shell has one too.", "Energies are from the Fermi level, and states are counted down to −12 eV. A shell may have gaps between its marks, so its centre is a mean and needn't be a level. Weight in a distant band can pull a mark far out, and the centre too.", "Densities of states are of both spins, and are converged to about 5%, except beside narrow peaks and in dips. Those at the Fermi level are averaged over about 0.1 eV, so beside a steep edge they take in its tail."], "caution": "Some of these results are doubtful; see the notes after them.", "values": {"filled_shells": {"Cu 3d": {"electrons_per_atom": 9.8, "centre_eV": -2.67, "lower_mark_eV": -4.3, "upper_mark_eV": -1.8}, "Ag 4d": {"electrons_per_atom": 9.9, "centre_eV": -5.0, "lower_mark_eV": -6.3, "upper_mark_eV": -3.3}}, "states_at_the_fermi_level_per_eV_per_atom": 0.27, "mean_states_per_eV_per_atom_in_ranges_from_the_fermi_level": {"−1.5 to 0 eV": 0.28, "−0.3 to 0 eV": 0.27, "0 to 0.3 eV": 0.27, "0 to 1.5 eV": 0.26}, "shares_at_the_fermi_level_percent": {"Cu 3d": 14, "Ag 4d": 9, "the rest": 77}, "states_at_the_fermi_level_per_eV_per_atom_of_its_element": {"Cu 3d": 0.087, "Ag 4d": 0.044}}, "structure": {"cell": {"a": 2.84, "c": 25.681}, "sites": [["Cu", "2a", 0, 0, 0], ["Cu", "2a", 0, 0, 0.1399], ["Cu", "2a", 0, 0, 0.4446], ["Ag", "2a", 0, 0, 0.2921], ["Ag", "2a", 0, 0, 0.5701], ["Ag", "2a", 0, 0, 0.7095], ["Ag", "2a", 0, 0, 0.8745]], "relaxed_in": "r²SCAN", "starting_structure": "a calculated one from the Open Quantum Materials Database"}, "ground_state": {"method": "r²SCAN", "program": "our DFT code", "energy_above_hull_meV_per_atom": 82, "magnetic_order": "none"}, "notes_on_the_results": {"notes": ["Within 1.5 eV of the Fermi level the density of states, per eV and atom and averaged over about 0.1 eV, is highest (0.36) at the lower end of that range. Within 1.5 eV of the Fermi level it is lowest (0.24) at the upper end of that range.", "The rest of the states lies in shells that aren't named, such as most elements' outer s, or in no orbital, as between the atoms. At the Fermi level it is so large that the named shells are a poor description. Most metals' empty p shells aren't projected on, so their neighbours' counts and shares take in part of that weight.", "The remaining notes are on the crystal's structure and ground state.", "Another structure of this formula, one from OQMD in space group I4/mmm, lies 28 meV per atom below the crystal."]}, "run_times": {"this_property": ["Our DFT code, r²SCAN single point with density of states (7 atoms, 13×13×13 k-mesh, 23×23×23 k-mesh for the density of states): 2.1 min on 16 vCPUs (Intel Xeon)."]}}